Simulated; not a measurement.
{"formula": "MoNi3Pt3", "space_group": "P6_3/m", "property": "orbital make-up of the electronic states", "method": {"name": "r²SCAN, with Löwdin's projections of the states", "program": "our DFT code", "known_error": "In our tests on 61 crystals, our DFT code and VASP agreed within 0.05 eV on a centre and 1 point on a share nine times in ten, but another choice of orbitals often changes a share by 10 to 60% of itself, and typically moves a centre by 0.1 eV, or by 0.3 for an early metal's d and 0.7 for a metal's p."}, "notes": ["Our DFT code projects the states on free atoms' orbitals, made orthogonal by Löwdin's method, and our own script averages over energy, so counts and shares are approximate.", "A shell's centre is the mean energy of the middle 80% of its filled states, over all its element's atoms, and its marks are the means around their 10% and 90% points. Its count includes its share of the bonds, so a formally empty shell has one too.", "Energies are from the Fermi level, and states are counted down to −12 eV, or −17 for Mo 4d. A shell may have gaps between its marks, so its centre is a mean and needn't be a level. Weight in a distant band can pull a mark far out, and the centre too.", "Densities of states are of both spins, and are converged to about 5%, except beside narrow peaks and in dips. Those at the Fermi level are averaged over about 0.1 eV, so beside a steep edge they take in its tail.", "The rest of the states lies in shells that aren't named, such as most elements' outer s, or in no orbital, as between the atoms. Most metals' empty p shells aren't projected on, so their neighbours' counts and shares take in part of that weight.", "These states are calculated without spin–orbit coupling, which would split Pt 5d."], "values": {"filled_shells": {"Mo 4d": {"electrons_per_atom": 5.2, "centre_eV": -3.52, "lower_mark_eV": -6.0, "upper_mark_eV": -0.9}, "Ni 3d": {"electrons_per_atom": 8.8, "centre_eV": -1.87, "lower_mark_eV": -4.0, "upper_mark_eV": -0.5}, "Pt 5d": {"electrons_per_atom": 8.9, "centre_eV": -4.01, "lower_mark_eV": -6.3, "upper_mark_eV": -1.0}}, "states_at_the_fermi_level_per_eV_per_atom": 0.72, "mean_states_per_eV_per_atom_in_ranges_from_the_fermi_level": {"−1.5 to 0 eV": 1.51, "−0.3 to 0 eV": 0.85, "0 to 0.3 eV": 0.76, "0 to 1.5 eV": 0.84}, "shares_at_the_fermi_level_percent": {"Ni 3d": 39, "Pt 5d": 32, "Mo 4d": 17, "the rest": 12}, "states_at_the_fermi_level_per_eV_per_atom_of_its_element": {"Mo 4d": 0.86, "Ni 3d": 0.66, "Pt 5d": 0.54}}, "structure": {"cell": {"a": 7.057, "c": 4.316}, "sites": [["Mo", "2c", "1/3", "2/3", 0.25], ["Ni", "6h", 0.4878, 0.1065, 0.25], ["Pt", "6h", 0.052, 0.7961, 0.25]], "relaxed_in": "r²SCAN", "starting_structure": "a calculated one from the Alexandria database"}, "ground_state": {"method": "r²SCAN", "program": "our DFT code", "energy_above_hull_meV_per_atom": 118, "magnetic_order": "none"}, "notes_on_the_results": {"notes": ["Within 1.5 eV of the Fermi level the density of states, per eV and atom and averaged over about 0.1 eV, is highest (2.11) at −0.50 eV. It stays above half of that from −2.63 to −0.33 eV, which reaches beyond those 1.5 eV. Within 1.5 eV of the Fermi level it is lowest (0.34) at the upper end of that range."]}, "run_times": {"this_property": ["Our DFT code, r²SCAN single point with density of states (14 atoms, 288 k-points, 1,815-point k-mesh for the density of states): 54 s on 16 vCPUs (Intel Xeon)."]}}